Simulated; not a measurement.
{"formula": "Cs3BiV2O8", "space_group": "P-3m1", "property": "orbital make-up of the electronic states", "method": {"name": "r²SCAN, with Löwdin's projections of the states", "program": "our DFT code", "known_error": "In our tests on 61 crystals, our DFT code and VASP agreed within 0.05 eV on a centre and 1 point on a share nine times in ten, but another choice of orbitals often changes a share by 10 to 60% of itself, and typically moves a centre by 0.1 eV, or by 0.3 for an early metal's d and 0.7 for a metal's p."}, "notes": ["Our DFT code projects the states on free atoms' orbitals, made orthogonal by Löwdin's method, and our own script averages over energy, so counts and shares are approximate.", "A shell's centre is the mean energy of the middle 80% of its filled states, over all its element's atoms, and its marks are the means around their 10% and 90% points. Its count includes its share of the bonds, so a formally empty shell has one too.", "What a shell has below the lowest energy that is counted, as in the 2s bands of N, O and F, is left out, so its count can be short.", "Energies are from the valence-band top, and states are counted down to −12 eV, or −17 for Cs 5p and Bi 6s. A shell may have gaps between its marks, so its centre is a mean and needn't be a level. Weight in a distant band can pull a mark far out, and the centre too.", "The shares of the highest filled and the lowest empty state are means over any states that are degenerate with them. Those within 0.3 eV can differ, since a flatter band nearby can outweigh that state.", "The rest of the states lies in shells that aren't named, such as most elements' outer s, or in no orbital, as between the atoms. Most metals' empty p shells aren't projected on, so their neighbours' counts and shares take in part of that weight.", "The empty d shell of Cs isn't projected on, so the other atoms' shares take in part of that weight.", "These states are calculated without spin–orbit coupling, which would split Bi 6p and Cs 5p.", "The remaining notes are on the crystal's structure and ground state.", "With spin–orbit coupling a gap in r²SCAN is usually too narrow, so it needn't be nearer the real one than the gap without."], "structure": {"cell": {"a": 6.184, "c": 8.299}, "sites": [["Cs", "1a", 0, 0, 0], ["Cs", "2d", "1/3", "2/3", 0.2815], ["Bi", "1b", 0, 0, 0.5], ["V", "2d", "1/3", "2/3", 0.7301], ["O", "2d", "1/3", "2/3", 0.9293], ["O", "6i", 0.1794, 0.8206, 0.6634]], "relaxed_in": "r²SCAN", "starting_structure": "a calculated one from the Alexandria database"}, "values": {"filled_shells": {"Cs 5p": {"electrons_per_atom": 5.9, "centre_eV": -6.41, "lower_mark_eV": -6.8, "upper_mark_eV": -5.5}, "Bi 6s": {"electrons_per_atom": 1.7, "centre_eV": -7.43, "lower_mark_eV": -8.9, "upper_mark_eV": -0.1}, "Bi 6p": {"electrons_per_atom": 1.2, "centre_eV": -3.71, "lower_mark_eV": -4.6, "upper_mark_eV": -2.2}, "V 3d": {"electrons_per_atom": 3.0, "centre_eV": -2.7, "lower_mark_eV": -3.9, "upper_mark_eV": -1.8}, "O 2p": {"electrons_per_atom": 4.9, "centre_eV": -1.68, "lower_mark_eV": -3.6, "upper_mark_eV": -0.3}}, "shares_within_0.3_eV_of_the_valence_band_top_percent": {"O 2p": 84, "Bi 6s": 8, "V 3d": 4, "the rest": 4}, "shares_within_0.3_eV_of_the_conduction_band_bottom_percent": {"V 3d": 61, "O 2p": 19, "Bi 6p": 11, "the rest": 8}, "shares_of_the_highest_filled_state_percent": {"O 2p": 70, "Bi 6s": 16, "V 3d": 10, "the rest": 5}, "shares_of_the_lowest_empty_state_percent": {"V 3d": 58, "Bi 6p": 19, "O 2p": 14, "the rest": 10}}, "ground_state": {"method": "r²SCAN", "program": "our DFT code", "energy_above_hull_meV_per_atom": 0, "magnetic_order": "none"}, "notes_on_the_results": {"notes": ["The highest energy at which Cs 5p holds most of the states is −6.01 eV, and the next band begins 2.05 eV above that.", "The remaining notes are on the crystal's structure and ground state.", "Without spin–orbit coupling, a wide gap in r²SCAN of an oxide of Bi is typically within about 10% of the measured edge of absorption."]}, "run_times": {"this_property": ["Our DFT code, r²SCAN single point with density of states (14 atoms, 75 k-points, 847-point k-mesh for the density of states): 28 s on 16 vCPUs (Intel Xeon)."]}}